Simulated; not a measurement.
{"formula": "BaBiF6", "space_group": "R-3m", "property": "orbital make-up of the electronic states", "method": {"name": "r²SCAN, with Löwdin's projections of the states", "program": "our DFT code", "known_error": "In our tests on 61 crystals, our DFT code and VASP agreed within 0.05 eV on a centre and 1 point on a share nine times in ten, but another choice of orbitals often changes a share by 10 to 60% of itself, and typically moves a centre by 0.1 eV, or by 0.3 for an early metal's d and 0.7 for a metal's p."}, "notes": ["Our DFT code projects the states on free atoms' orbitals, made orthogonal by Löwdin's method, and our own script averages over energy, so counts and shares are approximate.", "A shell's centre is the mean energy of the middle 80% of its filled states, over all its element's atoms, and its marks are the means around their 10% and 90% points. Its count includes its share of the bonds, so a formally empty shell has one too.", "What a shell has below the lowest energy that is counted, as in the 2s bands of N, O and F, is left out, so its count can be short.", "Energies are from the valence-band top, and states are counted down to −12 eV, or −17 for Ba 5p and Bi 6s. A shell may have gaps between its marks, so its centre is a mean and needn't be a level. Weight in a distant band can pull a mark far out, and the centre too.", "The shares of the highest filled and the lowest empty state are means over any states that are degenerate with them. Those within 0.3 eV can differ, since a flatter band nearby can outweigh that state.", "The rest of the states lies in shells that aren't named, such as most elements' outer s, or in no orbital, as between the atoms. Most metals' empty p shells aren't projected on, so their neighbours' counts and shares take in part of that weight.", "The empty d shell of Ba is projected on for the shares, and not for the counts.", "The d shell of Ba is wide enough to take in part of the neighbours' states, so its weight in the filled states can be too high.", "These states are calculated without spin–orbit coupling, which would split Ba 5p and Bi 6p.", "The remaining notes are on the crystal's structure and ground state.", "r²SCAN can choose the wrong magnetic order, or give one to a crystal that really has none."], "caution": "The crystal's structure or ground state is in some doubt; see the notes after the results.", "structure": {"cell": {"a": 7.662, "c": 7.733}, "sites": [["Ba", "3a", 0, 0, 0], ["Bi", "3b", 0, 0, 0.5], ["F", "18h", 0.1227, 0.8773, 0.6783]], "relaxed_in": "r²SCAN", "starting_structure": "a calculated one from the Alexandria database"}, "values": {"filled_shells": {"Ba 5p": {"electrons_per_atom": 6.0, "centre_eV": -10.66, "lower_mark_eV": -10.8, "upper_mark_eV": -9.9}, "Bi 6s": {"electrons_per_atom": 1.5, "centre_eV": -8.14, "lower_mark_eV": -10.1, "upper_mark_eV": -0.1}, "Bi 6p": {"electrons_per_atom": 0.9, "centre_eV": -5.04, "lower_mark_eV": -5.5, "upper_mark_eV": -4.1}, "F 2p": {"electrons_per_atom": 5.6, "centre_eV": -3.45, "lower_mark_eV": -5.2, "upper_mark_eV": -2.6}}, "shares_within_0.3_eV_of_the_valence_band_top_percent": {"F 2p": 63, "Bi 6s": 32, "Ba 5d": 2, "the rest": 3}, "shares_within_0.3_eV_of_the_conduction_band_bottom_percent": {"F 2p": 63, "Bi 6s": 31, "Ba 5d": 2, "the rest": 4}, "shares_of_the_highest_filled_state_percent": {"F 2p": 65, "Bi 6s": 32, "Ba 5d": 2, "the rest": 2}, "shares_of_the_lowest_empty_state_percent": {"F 2p": 61, "Bi 6s": 30, "the rest": 9}}, "ground_state": {"method": "r²SCAN", "program": "our DFT code", "energy_above_hull_meV_per_atom": 97, "magnetic_order": "antiferromagnetic"}, "notes_on_the_results": {"notes": ["The highest energy at which Ba 5p holds most of the states is −10.49 eV, and the next band begins 0.55 eV above that.", "The remaining notes are on the crystal's structure and ground state.", "In r²SCAN, a gap as narrow as this crystal's is often half the real one, or less.", "By the formula's charges, its Bi has a partly filled s shell, so in the real crystal those ions may split into two valences, and have no moments. In our tests the lowest forms of BaBiO₃, SrBiO₃ and BiO₂ had two Bi sites and no moments."]}, "run_times": {"this_property": ["Our DFT code, r²SCAN single point with density of states, 2 runs (16 atoms, 108 k-points, 726-point k-mesh for the density of states, spin-polarised): 97 s to 1.7 min each on 16 vCPUs (Intel Xeon).", "Of these, the runs added for the analysis of the shells (methods run: r²SCAN) used 27 vCPU-minutes.", "Of these, the runs added for the analysis of the band edges (methods run: r²SCAN) used 26 vCPU-minutes.", "A calculation may also rest on runs that weren't added for it."]}}